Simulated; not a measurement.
{"formula": "Sc3MgN", "space_group": "Cm", "property": "plasma frequency and Fermi velocity", "method": {"name": "r²SCAN", "program": "The DFT code and BoltzTraP2 26.3.1", "known_error": "In our tests on 28 metals, its plasma frequencies missed the measured ones by 13% in the median and were mostly too high, most of all in the magnets Fe and FeSn, at 1.7 and 2.6 times the measured."}, "notes": ["BoltzTraP2 interpolated the bands from 421 irreducible k-points. The sums over the Fermi surface are at 300 K, without spin–orbit coupling. The plasma frequency is Drude's, unscreened. All electrons are taken to have one mean free path λ, which isn't calculated. Correlations that make electrons heavier are left out.", "These are the figures of the magnetic order that is given, and can change much with that order.", "The remaining notes are on the crystal's structure and ground state.", "r²SCAN can give a metal moments that are too large, or that the real one lacks, and can choose the wrong order."], "caution": "The crystal's structure or ground state is in some doubt; see the notes after the results.", "values": {"plasma_frequency_eV": 1.59, "rms_fermi_velocity_1e5_m_per_s": 1.66, "resistivity_times_mean_free_path_1e-16_ohm_m2": 34.7, "lowest_plasma_frequency_eV": 0.76, "highest_plasma_frequency_eV": 2.22, "resistivity_times_mean_free_path_along_best_axis_1e-16_ohm_m2": 20.0, "resistivity_times_mean_free_path_along_worst_axis_1e-16_ohm_m2": 125}, "structure": {"cell": {"a": 21.26, "b": 3.223, "c": 5.604, "beta": 95.06}, "sites": [["Sc", "2a", 0, 0, 0], ["Sc", "2a", 0.1139, 0, 0.7033], ["Sc", "2a", 0.3678, 0, 0.7912], ["Sc", "2a", 0.4979, 0, 0.5009], ["Sc", "2a", 0.6141, 0, 0.2087], ["Sc", "2a", 0.7456, 0, 0.5842], ["Mg", "2a", 0.2428, 0, 0.0744], ["Mg", "2a", 0.8682, 0, 0.2888], ["N", "2a", 0.0543, 0, 0.3548], ["N", "2a", 0.5562, 0, 0.8519]], "relaxed_in": "r²SCAN", "starting_structure": "a calculated one from the Alexandria database"}, "ground_state": {"method": "r²SCAN", "program": "dft", "energy_above_hull_meV_per_atom": 74, "magnetic_order": "antiferromagnetic", "kind_of_order_is_decided_in_this_method": false}, "notes_on_the_results": {"notes": ["The plasma frequency is 2.22 eV along b, 1.46 normal to the ab plane and 0.76 along a, with a root mean square of 1.59. On their own k-mesh, these sums have 0.67 states per eV and atom at the Fermi level.", "The resistivity times λ is 20.0 × 10⁻¹⁶ Ω m² along b, 35.4 normal to the ab plane and 125 along a, with a harmonic mean of 34.7.", "The remaining notes are on the crystal's structure and ground state.", "The crystal lies 74 meV per atom above another structure of this formula, one from Alexandria in space group Pm-3m.", "The magnetic order is undecided, since the lowest states are too close to rank with confidence."]}, "run_times": {"this_property": ["r²SCAN single point with band energies, 5 runs (20 atoms, 320 k-points, spin-polarised): from 3.0 min (bands at 64 k-points) to 9.3 min (bands at 320 k-points) on 16 vCPUs (Intel Xeon), summing to 28 min.", "BoltzTraP2, band interpolation and Boltzmann transport, 3 runs (20 atoms, 22 bands): from 5 s (180 irreducible k-points) to 6 s (64 irreducible k-points) on 4 vCPUs, summing to 16 s.", "Together these used 7.4 vCPU-hours."]}}